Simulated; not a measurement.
{"formula": "Sr4Cu2O7", "space_group": "P2_1/c", "property": "point defect", "of": {"defect": "interstitial O"}, "method": {"name": "DD-RSH-CAM supercell at one k-point, with the atoms held where r²SCAN left them after a search in PBEsol, and corrected for its size", "program": "VASP 6.6.1, with our DFT code for the band gap and the permittivities, and pydefect 0.10.1 for the correction"}, "notes": ["Charges from +2 to −2 were calculated, in a supercell of 104 atoms whose images lie 10.9 Å apart. There, at one mean-value k-point, away from Γ, VASP relaxed 16 defect structures with PBEsol, and then, with r²SCAN, the best at each charge that the defect held. A relaxation stops, often at its first step in the second functional, once it is predicted to gain under 4 meV more in the first or 8 meV in the second, and that gain is counted. One that runs out of steps may have up to 50 meV left. The size correction (after Kumagai and Oba) uses a static permittivity of 11.6 to 16.5 by axis.", "Each charge's spin was chosen at a k-point that splits degenerate levels, and in PBEsol unless another came close there, so a higher one may be the true one. Only its likeliest places were calculated, so a lower one may have been missed. Only the nearest neighbours are listed, so longer bonds may be left out.", "The remaining notes are on the crystal's structure and ground state.", "In our tests on oxides and fluorides of Cu or Ag that is beyond divalent, the gap in r²SCAN was typically 45 to 65% narrower than HSE06's, which may itself be too wide."], "caution": "Some of these results are doubtful; see the notes after them.", "values": {"host_band_gap_eV": 3.27, "stable_charges": null, "transition_levels": null}, "structure": {"cell": {"a": 6.711, "b": 5.449, "c": 10.74, "beta": 113.7}, "sites": [["Sr", "4e", 0.2876, 0.2247, 0.2051], ["Sr", "4e", 0.2876, 0.7339, 0.4397], ["Cu", "4e", 0.0006, 0.2437, 0.3831], ["O", "2a", 0, 0, 0], ["O", "4e", 0.0007, 0.5066, 0.7749], ["O", "4e", 0.3081, 0.7277, 0.1892], ["O", "4e", 0.3092, 0.2361, 0.4646]], "relaxed_in": "r²SCAN", "starting_structure": "a calculated one from the Materials Project"}, "ground_state": {"method": "r²SCAN", "program": "our DFT code", "energy_above_hull_meV_per_atom": 0, "magnetic_order": "none"}, "notes_on_the_results": {"notes": ["VASP then ran DD-RSH-CAM on four of the defect's structures and on the perfect cell, with the atoms held. Those are the states that were stable in r²SCAN or might become so, and the hybrid hasn't tested any other charge. The valence-band top is the perfect cell's highest level, moved by r²SCAN's step from its k-point to the true top, and the gap of 3.3 eV is DD-RSH-CAM's by our DFT code. DD-RSH-CAM's share of exact exchange falls from 100% at short range to 15% at long range, which is the inverse of the crystal's electronic permittivity, and is half way between at 0.4 Å. In our tests DD-RSH-CAM gives Cu₂O its measured gap, but makes those of CuCl, CuBr and CuI 0.5 to 0.8 eV too wide.", "A charge of +1 isn't counted, since its last carriers may belong to the host, and stay near the defect only in so small a cell. But it may be a real state of the defect.", "As the Fermi level rises through the gap, the defect's charge seems to go from +1 to −1. (+1/−1) isn't settled: at a charge of 0, a further electron may well be held like the one before it, but this method can't show by how much. Whatever that state's energy, the charges +1 and −1 cross 2.07 eV above the valence-band top and 1.20 eV below the conduction-band bottom, so the donor level is at least that deep. The charge of −1 may not be stable at all, since the state at a charge of 0 may lie lower.", "Counting from the valence-band top, the study from r²SCAN's energies, in HSE06's gap of 2.2 eV, has no level in the gap.", "At a charge of −1, with one unpaired electron, it has 3 O at 2.17 to 2.63 Å and 4 Sr at 2.28 to 2.49 Å. At a charge of +1, with one unpaired electron, it has 1 O at 1.45 Å.", "At a charge of −1, DD-RSH-CAM leaves a force of 1.8 eV/Å, net of any in the perfect cell, on an atom, so that state might gain up to some tenths of an eV by relaxing.", "At a charge of +1 and −1 the host's own atoms have taken moments in the hybrid, which the runs without spin lack. That can make it far too stable, so these levels and energies can't be trusted.", "These further numbers aren't settled. By DD-RSH-CAM's own states, at +1, 0, −1 and −2, (+1/0) lies 2.18 eV inside the conduction band."], "on_the_method": {"known_error": "This sort of defect wasn't checked systematically, but donors' levels deeper than 0.1 eV were 0.4 eV from measured ones on average, and anion vacancies' 0.2 eV."}}, "run_times": {"this_property": ["Our DFT code, r²SCAN DFPT permittivity and Born charges with their ground state (26 atoms, 72 k-points, further k-points of its own for the field's response): 43 s on 16 vCPUs (AMD EPYC).", "Our DFT code, RPA@r²SCAN dielectric matrix at one q-point with its ground state (26 atoms, 2 k-points, 1,500 empty bands, 150 eV screening cutoff): 49 s on 16 vCPUs (AMD EPYC).", "Our DFT code, DD-RSH-CAM single point (26 atoms, 50 k-points): 7.1 min on 16 vCPUs (AMD EPYC).", "Our DFT code, DD-RSH-CAM's screened stand-in single point with band energies (26 atoms, 50 k-points, bands at 5 k-points): 8.9 min on 16 vCPUs (AMD EPYC).", "Our DFT code, r²SCAN single point (26 atoms, 36 k-points): 17 s on 4 vCPUs (AMD EPYC).", "Our DFT code, HSE06 single point with band energies (26 atoms, 50 k-points, bands at 5 k-points): 6.5 min on 16 vCPUs (AMD EPYC).", "Our DFT code, r²SCAN single point with band energies (26 atoms, 64 k-points, bands at 4 k-points): 11 s on 16 vCPUs (Intel Xeon).", "Our DFT code, r²SCAN DFPT Γ-point phonons, permittivity and Born charges with their ground state (26 atoms, 72 k-points, further k-points of its own for the field's response): 2.9 min on 16 vCPUs (AMD EPYC).", "pydefect, finite-size charge corrections, 18 runs: 2 to 3 s each on 4 vCPUs (AMD EPYC), summing to 46 s.", "Its runs, timed or not, include those on the perfect crystal, and the semilocal search for the defect's structures."]}}